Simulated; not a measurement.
{"formula": "Rb2PtS2", "space_group": "Immm", "property": "electric field gradients and quadrupole couplings", "method": {"name": "r²SCAN+rVV10", "program": "dft", "known_error": "In our tests on 74 crystals, 83 quadrupole couplings of various elements lay typically 10% from the measured ones, and within 25% four times in five, though small ones can be far off."}, "notes": ["The gradients are for atoms at rest. Vzz is the tensor's principal value of largest size. A coupling is the size of eQVzz/h, for the isotope's tabulated quadrupole moment Q (Stone, IAEA, INDC(NDS)-0833, 2021).", "Spin–orbit coupling is left out, which can move the gradients at and beside Pt. In our tests it moved some heavy elements' by next to nothing, and Bi's in Bi₂Se₃ by over half.", "The remaining notes are on the crystal's structure and ground state.", "The gap in r²SCAN+rVV10 is typically 20 to 30% too narrow, by our tests."], "caution": "Some of these results are doubtful; see the notes after them.", "values": {"sites": {"Rb": {"Vzz_1e21_V_per_m2": 4.04, "asymmetry": 0.75, "Vzz_axis": "along a (towards a neighbouring Rb)", "isotope": "87Rb", "quadrupole_coupling_size_MHz": 13.0, "highest_NQR_line_MHz": 7.1}, "Pt": {"Vzz_1e21_V_per_m2": null}, "S": {"Vzz_1e21_V_per_m2": -10.7, "asymmetry": 0.61, "isotope": "33S", "quadrupole_coupling_size_MHz": 18.0, "highest_NQR_line_MHz": 9.54}}}, "structure": {"cell": {"a": 3.636, "b": 7.253, "c": 9.773}, "sites": [["Rb", "4i", 0, 0, 0.3083], ["Pt", "2b", 0, 0.5, 0.5], ["S", "4g", 0, 0.2106, 0]], "relaxed_in": "r²SCAN+rVV10", "starting_structure": "a measured one from the Crystallography Open Database"}, "ground_state": {"method": "r²SCAN+rVV10", "program": "dft", "energy_above_hull_meV_per_atom": 0, "magnetic_order": "none"}, "notes_on_the_results": {"notes": ["In 10²¹ V/m², Vzz comes out as −10.8 (asymmetry 0.97) at Pt. That isn't given as a value, since it's what is left of large parts that cancel, on which our codes have disagreed.", "Where the asymmetry is near 1, Vzz's sign and axis say little.", "The remaining notes are on the crystal's structure and ground state.", "Learned potentials relaxed some other structures of this formula and put them higher, and DFT didn't calculate them, so one may still be lower."]}, "run_times": {"this_property": ["r²SCAN+rVV10 single point with electric field gradients (5 atoms, 288 k-points): 7 s on 4 vCPUs (AMD EPYC)."]}}